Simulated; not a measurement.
{"series": "Liners between W(110) and Ru(0001)", "what_changes": "the liner, which is one sheet, a film of about 1 nm, or a few such films", "about": "These values are gathered from the members' own records, and the series may have further members that aren't given here. A pair of members is compared in the methods that have both. The methods disagree on it if two put it in opposite orders, each by more than any stated margin, and it's otherwise too close to tell if one is within that margin. Signs are counted likewise. A percentage is null where the mean size is within the margin. Agreement between methods doesn't show that they're right.", "quantities": [{"quantity": "the specific resistance at 300 K, in fΩ m²", "methods_and_checks": ["Landauer transmission at zero bias between perfect leads, by plane-wave DFT, with every method on one structure. The value is 1/G − (1/G₁ + 1/G₂)/2, where G₁ and G₂ are the ballistic conductances of the two leads alone. This method missed its lab check. On sharp joins of 27 pairs of elemental metals, the main method differed from the resistances measured in cold, mostly sputtered multilayers by a factor of 1.8 on average, with 16 too high, and several off by over threefold. A magnet counted by a quarter of the sum of its two spins' resistances. Without the 4 pairs that mix most in those samples the mean factor was 1.6. Where two pairs' measurements differ by over 75%, it ordered them rightly 83% of the time. Through a layer of h-BN it was many orders of magnitude under the one measurement, whose transferred sheet may not have been in clean contact. We found no usable measurement for a conducting liner, a residue or a compound's join."], "members": [{"member": "4 atomic planes of Ta(110)", "note": "5:5:6 cells of W:Ta:Ru, with their closest rows 0° and 19° apart and strains of up to 2.7%.", "r²SCAN": 2.17, "PBEsol": 2.02, "LAK": 2.41, "PBEsol+SOC": 2.25}, {"member": "4 atomic planes of Ti(0001)", "note": "10:9:12 cells of W:Ti:Ru, with their closest rows 0° and 29° apart and strains of up to 3.8%. Other forms, in r²SCAN: 3.85 (0.01 J/m² higher, and with moments of up to 0.6 μB).", "r²SCAN": 3.24, "PBEsol": 3.04, "LAK": 3.8, "PBEsol+SOC": 3.27}, {"member": "7 atomic planes of N-terminated TiN(111)", "note": "10:9:12 cells of W:TiN:Ru, with their closest rows of metal atoms 0° and 29° apart and strains of up to 3.1%.", "r²SCAN": 2.6, "PBEsol": 2.42, "LAK": 2.7}], "agreement": {"margin": 0.02, "all methods": {"on_each_member's_sign": {"agree": 3, "disagree": 0}, "on_each_pair's_order": {"agree": 3, "disagree": 0}}, "PBEsol against r²SCAN": {"on_each_member's_sign": {"agree": 3, "disagree": 0}, "on_each_pair's_order": {"agree": 3, "disagree": 0}, "mean_difference": -0.177, "mean_absolute_difference_as_percent_of_the_mean_size": 6.6, "mean_absolute_difference_in_changes_between_members_as_percent_of_their_mean_size": 4.7}, "LAK against r²SCAN": {"on_each_member's_sign": {"agree": 3, "disagree": 0}, "on_each_pair's_order": {"agree": 3, "disagree": 0}, "mean_difference": 0.3, "mean_absolute_difference_as_percent_of_the_mean_size": 11.2, "mean_absolute_difference_in_changes_between_members_as_percent_of_their_mean_size": 43.0}, "PBEsol+SOC against r²SCAN": {"on_each_member's_sign": {"agree": 2, "disagree": 0}, "on_each_pair's_order": {"agree": 1, "disagree": 0}, "mean_difference": 0.055, "mean_absolute_difference_as_percent_of_the_mean_size": 2.0, "mean_absolute_difference_in_changes_between_members_as_percent_of_their_mean_size": 4.7}}}, {"quantity": "the work of adhesion (the least, where several interfaces were parted), in J/m²", "methods_and_checks": ["Plane-wave DFT, at 0 K, with the other methods as single points. Works of adhesion missed our lab check, on 12 similar pairs, nearly all with Cu. Clean cells at 0 K differed from the measurements, most of which were made hot, by 99% of their size on average (10 too high)."], "members": [{"member": "4 atomic planes of Ta(110)", "note": "5:5:6 cells of W:Ta:Ru, with their closest rows 0° and 19° apart and strains of up to 2.7%.", "r²SCAN": 5.16, "PBEsol": 5.29, "RPBE": 4.39}, {"member": "4 atomic planes of Ti(0001)", "note": "10:9:12 cells of W:Ti:Ru, with their closest rows 0° and 29° apart and strains of up to 3.8%.", "r²SCAN": 4.91, "PBEsol": 5.19, "RPBE": 4.26}, {"member": "7 atomic planes of N-terminated TiN(111)", "note": "10:9:12 cells of W:TiN:Ru, with their closest rows of metal atoms 0° and 29° apart and strains of up to 3.1%.", "r²SCAN": 2.63, "PBEsol": 3.32, "RPBE": 1.87}], "agreement": {"margin": 0.05, "all methods": {"on_each_member's_sign": {"agree": 3, "disagree": 0}, "on_each_pair's_order": {"agree": 3, "disagree": 0}}, "PBEsol against r²SCAN": {"on_each_member's_sign": {"agree": 3, "disagree": 0}, "on_each_pair's_order": {"agree": 3, "disagree": 0}, "mean_difference": 0.367, "mean_absolute_difference_as_percent_of_the_mean_size": 8.7, "mean_absolute_difference_in_changes_between_members_as_percent_of_their_mean_size": 22.1}, "RPBE against r²SCAN": {"on_each_member's_sign": {"agree": 3, "disagree": 0}, "on_each_pair's_order": {"agree": 3, "disagree": 0}, "mean_difference": -0.727, "mean_absolute_difference_as_percent_of_the_mean_size": 17.2, "mean_absolute_difference_in_changes_between_members_as_percent_of_their_mean_size": 4.7}}}]}